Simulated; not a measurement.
{"material": "amorphous SiO₂/largely crystalline HfO₂ with an oxide layer of 75% Mg and 25% Ga", "family": "dipole layers between amorphous silica and largely crystalline hafnia", "design": {"dopant": "Ga", "codopant": "Mg", "share": 75}, "added_cations_1e14_per_cm2": {"Ga": 1.81, "Mg": 5.44}, "method": "Learned potentials made this structure. NEP89 quenched the two films, and PET-MAD relaxed them, and then, with every mass set to 25 u, melted the middle of the stack at 5000 K, held it at 3200 K for 4.5 ps, cooled it to 1400 K in 9 ps and then to 100 K, and relaxed it. r²SCAN at 500 eV (PAW, Γ point, dipole correction) then relaxed it for up to 12 steps, towards 0.12 eV/Å. Atoms tagged 0 stayed where the potentials put them, and those tagged 2 moved as one body. The undoped stacks' and crystalline oxides' values were calculated beforehand in the DFT code, with the same PAW files. A threshold shift is the vacuum step of a blank, which is the same stack with a layer of HfO₂, less this stack's.", "check_against_measurements": "This method missed its check: for six elements, differences between mean shifts were 0.32 V off, where 0.25 was allowed and predicting no change gives 0.44. That supports a large change's direction, and not its size. The other quantities are unchecked. No measured shift was compared for Ga.", "limits": "There is no silicon channel, gate metal or fixed charge, and the layer was put at the interface by hand. The potentials have no explicit long-range electrostatics. PET-MAD's energies favour large dipoles more than r²SCAN's do, so it probably exaggerates differences between layers. The slab's free faces can set its gap. The melt's height is fixed by an assumed volume for each oxide, which the added thickness mostly repeats.", "note": "This is one small glass. Its step scatters from glass to glass by 0.6 to 1.2 V, depending on the layer, so only the mean of many is a prediction. A state's shares are as the DFT code divides it among the atoms, and another division would give other shares.", "zero_of_the_shifts": "The blank only adds HfO₂ to HfO₂, which should shift nothing, yet its vacuum step lies 0.26 ± 0.05 V from that of the stack with no layer, for an unknown cause. So the zero of these shifts is unsure by about that much, and those from the blank were mostly more negative than the measured ones. This layer's mean shift is negative from the blank and positive from the stack with no layer, so the calculation doesn't show which way it moves a threshold.", "threshold_shift_of_all_cells_V": {"mean": -0.257, "standard_error": 0.077, "cells": 128, "mean_from_the_stack_with_no_layer": 0.007}, "r2SCAN": {"vacuum_step_hafnia_less_silica_eV": -1.387, "slab_gap_eV": 3.887, "highest_filled_state_shares": {"Si": 0.0, "O": 0.95, "Hf": 0.05, "Mg": 0.0, "Ga": 0.0}, "lowest_empty_state_shares": {"Si": 0.03, "O": 0.53, "Hf": 0.27, "Mg": 0.06, "Ga": 0.12}, "threshold_shift_V": -0.229, "largest_force_left_eV_per_angstrom": 0.067, "dopants": {"Ga": {"effective_coordination_number": 4.65, "oxygen_bond_angstrom": 1.922, "share_of_its_oxygens_on_Si": 0.25, "share_of_its_oxygens_on_Hf": 0.62}, "Mg": {"effective_coordination_number": 3.89, "oxygen_bond_angstrom": 2.017, "share_of_its_oxygens_on_Si": 0.61, "share_of_its_oxygens_on_Hf": 0.44}}, "Si_O_Si_bridges": 41, "oxygens_on_one_Si": 14, "O_O_bonds": 0}, "structure_from_the_learned_potentials": {"cell_angstrom": [10.5, 10.5, 28.0], "elements": "Si O Si O O O O O O Si O O O O Si Si O Si O Si O O O O Si O Si Si O O Si O O Si Si Si O O O Si O Si O O O Si Si Si Si O O O O O O O O O O O Si Si O O Si O O Si O O O O Hf O O O O O O O O O O O Hf Hf Hf O Hf O O O O O Hf Hf O O Hf O Hf O O O Hf O O O O Hf Hf O O Hf O O O O Hf Hf O O Hf Hf O O Hf O O Hf O O O Hf Hf O O O Hf O Hf O Hf O O Mg Ga O O Ga O Mg O Mg Mg O O O Mg Mg O", "tags": "11101010110010101110000110000110000010011010110111100110111000100001110011112122211211121222111221212222121122212221211121121112211112211221222211111111111111111", "positions_angstrom": [[2.353, 10.152, 11.06], [1.794, 2.874, 10.376], [2.759, 3.761, 14.749], [9.895, 1.526, 6.114], [6.203, 2.199, 12.251], [2.95, 8.216, 5.392], [1.38, 6.961, 11.802], [3.954, 6.67, 8.817], [8.449, 9.223, 15.08], [9.983, 8.741, 15.137], [7.539, 0.433, 5.346], [5.524, 9.154, 5.317], [1.271, 3.868, 15.479], [8.316, 4.594, 7.758], [6.752, 9.134, 10.819], [4.426, 3.384, 8.64], [4.629, 2.958, 10.214], [7.212, 4.557, 8.935], [0.966, 0.532, 10.539], [0.412, 2.685, 6.657], [1.203, 8.597, 7.304], [1.874, 0.763, 8.282], [1.94, 2.366, 6.241], [7.271, 5.974, 9.705], [8.146, 6.48, 10.977], [10.326, 4.081, 6.092], [7.068, 9.426, 5.788], [8.041, 10.284, 8.387], [0.317, 2.795, 8.286], [5.591, 8.461, 9.874], [1.41, 7.978, 13.076], [9.375, 7.399, 7.338], [2.1, 6.208, 6.887], [9.219, 7.242, 5.72], [4.06, 9.236, 6.047], [2.875, 1.327, 7.092], [10.459, 7.893, 13.833], [3.12, 4.274, 8.312], [8.546, 5.795, 5.395], [6.346, 5.488, 13.132], [6.182, 9.688, 12.152], [1.636, 7.568, 6.114], [7.972, 8.068, 11.021], [5.764, 4.244, 8.287], [7.272, 3.466, 10.171], [5.946, 3.312, 11.126], [8.265, 1.59, 6.223], [4.207, 8.29, 9.099], [0.544, 6.739, 10.418], [5.541, 4.679, 11.914], [7.545, 10.262, 9.899], [0.289, 7.352, 5.187], [3.415, 0.221, 6.048], [9.672, 5.985, 10.753], [3.026, 9.067, 10.03], [9.588, 9.929, 8.051], [7.749, 5.892, 12.421], [3.397, 0.666, 11.768], [5.877, 8.311, 16.683], [7.849, 1.303, 7.802], [10.303, 8.498, 8.101], [2.657, 5.803, 8.361], [1.465, 5.896, 9.429], [7.112, 9.356, 7.42], [8.732, 4.411, 6.214], [4.313, 8.902, 7.598], [8.168, 8.371, 5.186], [1.191, 1.844, 9.358], [2.668, 7.662, 14.015], [0.124, 8.115, 9.646], [4.19, 2.051, 7.738], [7.878, 3.098, 5.721], [7.499, 2.524, 13.904], [2.003, 0.922, 16.884], [0.698, 5.776, 19.148], [10.148, 8.062, 16.635], [0.757, 4.208, 22.813], [3.953, 10.398, 14.921], [4.258, 4.209, 22.813], [0.758, 9.458, 22.814], [9.51, 1.799, 20.804], [4.188, 1.076, 19.092], [5.366, 2.976, 17.129], [7.758, 9.456, 22.813], [7.466, 9.551, 16.803], [4.323, 4.784, 17.27], [6.059, 7.222, 18.55], [4.26, 9.457, 22.813], [2.685, 7.474, 18.698], [6.009, 9.774, 20.994], [6.007, 1.801, 20.804], [9.51, 9.774, 20.993], [7.837, 5.892, 19.113], [4.442, 8.306, 18.98], [1.024, 4.684, 17.46], [2.508, 8.307, 22.384], [4.255, 7.017, 22.751], [2.556, 6.048, 17.255], [9.509, 3.057, 22.386], [5.381, 6.625, 13.635], [4.259, 5.642, 21.283], [7.761, 4.208, 22.814], [7.761, 7.015, 22.754], [4.26, 1.767, 22.76], [9.551, 7.049, 18.606], [2.508, 4.526, 20.995], [9.573, 5.45, 17.126], [9.232, 1.88, 13.221], [9.509, 4.521, 20.991], [6.009, 3.057, 22.387], [9.509, 8.306, 22.385], [7.656, 0.588, 19.216], [0.759, 7.015, 22.758], [4.26, 0.395, 21.288], [2.503, 7.053, 20.8], [4.415, 5.771, 19.072], [0.759, 1.766, 22.759], [3.753, 4.919, 15.326], [7.853, 4.432, 16.997], [0.82, 9.71, 17.417], [2.51, 1.804, 20.805], [8.631, 3.128, 15.627], [9.398, 1.623, 18.682], [2.509, 3.059, 22.388], [0.755, 0.551, 19.155], [2.574, 8.76, 17.092], [2.35, 1.821, 18.648], [6.01, 4.524, 20.995], [6.01, 7.05, 20.802], [6.072, 1.76, 18.681], [6.194, 5.619, 17.087], [2.809, 3.615, 17.996], [7.836, 3.014, 18.384], [7.76, 0.392, 21.286], [0.758, 5.644, 21.284], [0.733, 8.338, 18.926], [7.896, 8.334, 18.349], [7.759, 1.765, 22.756], [0.76, 0.394, 21.287], [0.365, 2.962, 18.271], [7.761, 5.641, 21.284], [9.512, 7.05, 20.802], [6.009, 8.307, 22.383], [2.51, 9.778, 20.996], [1.472, 9.469, 12.333], [3.602, 5.988, 13.558], [4.972, 1.382, 15.823], [3.485, 2.345, 15.109], [0.627, 9.94, 15.246], [2.257, 0.69, 15.0], [6.78, 4.379, 14.256], [4.015, 8.556, 15.679], [2.748, 4.141, 13.181], [5.128, 0.48, 12.944], [0.107, 0.706, 12.469], [9.376, 0.217, 17.285], [6.282, 1.178, 14.582], [6.078, 0.506, 17.106], [10.385, 2.643, 14.669], [2.655, 2.558, 12.016], [1.378, 1.639, 13.674]]}, "structure_after_r2SCAN": {"cell_angstrom": [10.5, 10.5, 28.0], "elements": "Si O Si O O O O O O Si O O O O Si Si O Si O Si O O O O Si O Si Si O O Si O O Si Si Si O O O Si O Si O O O Si Si Si Si O O O O O O O O O O O Si Si O O Si O O Si O O O O Hf O O O O O O O O O O O Hf Hf Hf O Hf O O O O O Hf Hf O O Hf O Hf O O O Hf O O O O Hf Hf O O Hf O O O O Hf Hf O O Hf Hf O O Hf O O Hf O O O Hf Hf O O O Hf O Hf O Hf O O Mg Ga O O Ga O Mg O Mg Mg O O O Mg Mg O", "tags": "11101010110010101110000110000110000010011010110111100110111000100001110011112122211211121222111221212222121122212221211121121112211112211221222211111111111111111", "positions_angstrom": [[2.322, 10.057, 10.971], [1.795, 2.828, 10.331], [2.769, 3.558, 14.476], [9.895, 1.526, 6.114], [6.155, 2.13, 12.2], [2.95, 8.216, 5.392], [1.498, 6.818, 11.631], [3.954, 6.67, 8.817], [8.399, 8.948, 14.75], [9.932, 8.482, 14.841], [7.539, 0.433, 5.346], [5.524, 9.154, 5.317], [1.292, 3.632, 15.21], [8.316, 4.594, 7.758], [6.775, 9.081, 10.789], [4.426, 3.384, 8.64], [4.611, 2.991, 10.22], [7.212, 4.542, 8.939], [0.938, 0.457, 10.479], [0.412, 2.685, 6.657], [1.203, 8.597, 7.304], [1.874, 0.763, 8.282], [1.94, 2.366, 6.241], [7.26, 5.947, 9.732], [8.15, 6.442, 10.997], [10.326, 4.081, 6.092], [7.068, 9.426, 5.788], [8.041, 10.284, 8.387], [0.317, 2.795, 8.286], [5.611, 8.426, 9.842], [1.465, 7.796, 12.921], [9.375, 7.399, 7.338], [2.1, 6.208, 6.887], [9.219, 7.242, 5.72], [4.06, 9.236, 6.047], [2.875, 1.327, 7.092], [10.488, 7.595, 13.597], [3.12, 4.274, 8.312], [8.546, 5.795, 5.395], [6.414, 5.421, 13.242], [6.193, 9.59, 12.131], [1.636, 7.568, 6.114], [8.006, 8.032, 11.002], [5.764, 4.244, 8.287], [7.252, 3.463, 10.19], [5.923, 3.301, 11.139], [8.265, 1.59, 6.223], [4.223, 8.271, 9.076], [0.525, 6.66, 10.343], [5.553, 4.627, 12.032], [7.555, 10.239, 9.901], [0.289, 7.352, 5.187], [3.415, 0.221, 6.048], [9.669, 5.93, 10.77], [3.004, 8.987, 9.956], [9.588, 9.929, 8.051], [7.757, 5.868, 12.45], [3.396, 0.544, 11.653], [5.89, 8.034, 16.395], [7.849, 1.303, 7.802], [10.303, 8.498, 8.101], [2.657, 5.803, 8.361], [1.377, 5.816, 9.312], [7.112, 9.356, 7.42], [8.732, 4.411, 6.214], [4.313, 8.902, 7.598], [8.168, 8.371, 5.186], [1.164, 1.815, 9.334], [2.738, 7.459, 13.822], [0.106, 8.075, 9.639], [4.19, 2.051, 7.738], [7.878, 3.098, 5.721], [7.519, 2.33, 13.804], [1.983, 0.668, 16.557], [0.66, 5.497, 18.835], [10.082, 7.82, 16.34], [0.71, 3.895, 22.477], [3.948, 10.162, 14.658], [4.212, 3.895, 22.477], [0.711, 9.144, 22.478], [9.463, 1.486, 20.468], [4.138, 0.774, 18.771], [5.267, 2.665, 16.84], [7.712, 9.143, 22.477], [7.454, 9.283, 16.512], [4.274, 4.502, 17.009], [6.028, 6.96, 18.233], [4.213, 9.143, 22.478], [2.645, 7.19, 18.373], [5.962, 9.461, 20.658], [5.96, 1.488, 20.468], [9.463, 9.46, 20.657], [7.822, 5.569, 18.756], [4.4, 8.021, 18.647], [0.98, 4.405, 17.167], [2.461, 7.993, 22.048], [4.208, 6.703, 22.415], [2.515, 5.762, 16.94], [9.463, 2.744, 22.05], [5.41, 6.522, 13.76], [4.212, 5.328, 20.947], [7.714, 3.894, 22.478], [7.714, 6.702, 22.418], [4.213, 1.454, 22.425], [9.525, 6.786, 18.283], [2.462, 4.213, 20.659], [9.559, 5.218, 16.793], [9.179, 1.678, 13.024], [9.463, 4.208, 20.655], [5.962, 2.743, 22.051], [9.463, 7.993, 22.049], [7.629, 0.291, 18.882], [0.712, 6.702, 22.422], [4.214, 0.081, 20.952], [2.456, 6.739, 20.464], [4.338, 5.497, 18.786], [0.713, 1.453, 22.424], [3.801, 4.662, 15.059], [7.818, 4.231, 16.705], [0.804, 9.438, 17.097], [2.464, 1.491, 20.47], [8.709, 2.821, 15.471], [9.342, 1.366, 18.331], [2.462, 2.745, 22.052], [0.712, 0.262, 18.818], [2.543, 8.484, 16.765], [2.311, 1.537, 18.339], [5.963, 4.211, 20.66], [5.963, 6.736, 20.466], [6.038, 1.46, 18.369], [6.119, 5.357, 16.832], [2.76, 3.334, 17.711], [7.759, 2.739, 18.048], [7.713, 0.078, 20.95], [0.712, 5.33, 20.948], [0.696, 8.065, 18.607], [7.869, 8.056, 18.068], [7.712, 1.452, 22.42], [0.714, 0.081, 20.951], [0.333, 2.682, 17.97], [7.714, 5.328, 20.948], [9.465, 6.736, 20.466], [5.962, 7.994, 22.048], [2.463, 9.465, 20.661], [1.473, 9.311, 12.218], [3.682, 5.777, 13.292], [4.917, 1.122, 15.599], [3.496, 2.106, 14.706], [0.574, 9.688, 14.922], [2.246, 0.441, 14.696], [6.943, 4.28, 14.319], [4.064, 8.252, 15.337], [2.714, 4.01, 12.936], [5.089, 0.379, 12.828], [0.011, 0.459, 12.323], [9.346, -0.041, 16.945], [6.325, 0.967, 14.444], [6.024, 0.182, 16.845], [10.394, 2.427, 14.445], [2.609, 2.367, 11.93], [1.321, 1.424, 13.438]]}, "run_times": ["melt and quench of 2 cells with the learned potential PET-MAD, 64 runs (161 atoms): 2,047 to 5,762 s each on 4 vCPUs (AMD EPYC, Intel Xeon).", "r²SCAN relaxation, 128 runs (161 atoms): 95 to 1,109 s each on 16 vCPUs (AMD EPYC, Intel Xeon).", "HSE06 single point, 4 runs (161 atoms): 437 to 727 s each on 16 vCPUs (AMD EPYC, Intel Xeon)."]}